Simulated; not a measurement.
{"formula": "Fr3AuSi4", "space_group": "Pmmn", "property": "electric field gradients and quadrupole couplings", "method": {"name": "r²SCAN", "program": "dft", "known_error": "These runs use's own PAW data, which differ from the ground state's."}, "notes": ["The gradients are for atoms at rest. Vzz is the tensor's principal value of largest size. A coupling is the size of eQVzz/h, for the isotope's tabulated quadrupole moment Q (Stone, IAEA, INDC(NDS)-0833, 2021). A site's number counts its element's sites in the structure's order.", "Spin–orbit coupling is left out, which can move the gradients at and beside Au. In our tests it moved some heavy elements' by next to nothing, and Bi's in Bi₂Se₃ by over half.", "We haven't compared a gradient at Fr1 and Fr2 with measurement, so the known error doesn't cover it.", "The remaining notes are on the crystal's structure and ground state.", "Nearly all the compounds of Fr from which the hull is built are copies of like elements' compounds, so a missing competing phase is likelier than usual.", "In an intermetallic compound, boride, carbide or silicide of a transition metal, the gap in r²SCAN can be too wide as well as too narrow."], "caution": "Some of these results are doubtful; see the notes after them.", "structure": {"origin_choice": 2, "cell": {"a": 7.43, "b": 13.386, "c": 5.971}, "sites": [["Fr", "2a", 0.25, 0.25, 0.0749], ["Fr", "4e", 0.25, 0.0191, 0.6476], ["Au", "2b", 0.25, 0.75, 0.7932], ["Si", "4e", 0.25, 0.6546, 0.1593], ["Si", "4f", 0.5793, 0.25, 0.5755]], "relaxed_in": "r²SCAN", "starting_structure": "a guess, made by putting other elements into another crystal's structure, with its cell estimated from like compounds, by learned potentials and a fit to DFT's volumes"}, "values": {"sites": {"Fr1": {"Vzz_1e21_V_per_m2": 36.6, "asymmetry": 0.68}, "Fr2": {"Vzz_1e21_V_per_m2": -19.4, "asymmetry": 0.02}, "Au": {"Vzz_1e21_V_per_m2": -49.6, "asymmetry": 0.09, "Vzz_axis": "along c", "isotope": "197Au", "quadrupole_coupling_size_MHz": 656, "highest_NQR_line_MHz": 328}, "Si1": {"Vzz_1e21_V_per_m2": 1.76, "asymmetry": 0.79}, "Si2": {"Vzz_1e21_V_per_m2": 1.51, "asymmetry": 0.93}}}, "ground_state": {"method": "r²SCAN", "program": "dft", "energy_above_hull_meV_per_atom": 0, "magnetic_order": "none"}, "notes_on_the_results": {"notes": ["By Löwdin's projections in the DFT code, Au's d orbitals hold 9.66 electrons, and dxy + dx²−y² − (dxz + dyz)/2 − dz² is +0.15, with z along the axis of Vzz. These counts move charge from anions to cations, so they compare only between sites with like neighbours, and to about 0.03 electron. A positive imbalance makes Vzz more positive, but uneven p orbitals, which aren't counted, often outweigh it.", "The gradient at Au is less sure than the known error says. Those of linear gold(I) were 11 to 38% too small, and those of square-planar gold(III) up to 1.9 mm/s off, most of all where the measured one is near zero.", "Where the asymmetry is near 1, Vzz's sign and axis say little."]}, "run_times": {"this_property": ["r²SCAN single point with electric field gradients (16 atoms, 105 k-points): 44 s on 4 vCPUs (Intel Xeon).", "r²SCAN single point (16 atoms, 105 k-points): 49 s on 16 vCPUs (Intel Xeon).", "Together these used 16 vCPU-minutes."]}}